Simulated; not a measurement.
{"fragment": "HfH(NH)Cl", "formula": "HfH2NCl", "face": "HfN(100)", "about": "Part of a network of reactions for the thermal atomic layer deposition of HfN on itself. The slab was cut from the crystal at rev-vdW-DF2's lattice (a = 4.529 Å), and is 6.9 Å thick, with its lowest 50% of atoms held and Hf and N outermost. In rev-vdW-DF2 it had the lowest surface energy of 6 endings with the film's own formula, of 6 low-index faces that aren't polar, each in its smallest cell. In rev-vdW-DF2's tests of this slab with Cl, CO and an adatom, a finer k-mesh than the energies' moved an energy of adsorption by up to 0.02 eV (1.1%), a wider cell (where the site was the same) by 0.01 eV (0.6%), and more held layers by 0.07 eV (3.0%), where the percentages are of those energies' mean size. Its low work function can bring the program's warning of density in the vacuum, but 7.5 Å more vacuum moved the energies of NH₃, NH₂ and Br by at most 0.001 eV (0.1% of their binding). Vibrations are taken on a rigid slab, so by the reduced mass the stretch of a bond to one of its N, other than H's, can be a quarter or more too low.", "method": "Plane-wave PAW DFT. rev-vdW-DF2 made the structures and vibrations, from starts that learned potentials proposed, and r²SCAN+rVV10, optB88-vdW and RPBE are single points on those structures. optB88-vdW is close kin to rev-vdW-DF2, so their agreement shows little, and RPBE has no dispersion, so it binds large fragments too weakly. A star marks what is adsorbed. Each fragment is alone in its cell on a clean face, where a film that grows is crowded and rough. Energies are electronic, with no zero-point energy unless they say so. The slab is Hf40N40, with its lowest 40 atoms held, in a cell of 1.03 nm² by 25 Å, with a dipole correction. Its k-mesh is 2×2 shifted for structures and 3×3 for energies, which are extrapolated from a Gaussian smearing of 0.2 eV. Each energy had a search for lower electronic states. rev-vdW-DF2's also tested for a magnet, and the other methods have spin only where it found one. Free molecules and solids were relaxed in rev-vdW-DF2 too, in cells and meshes of their own, and each method has one cutoff for them and the slab. Atoms count as bonded within 1.22 times the sum of their covalent radii plus 0.1 Å, and hollows of different stacking aren't told apart. Wavenumbers are with the slab held still, so by the reduced mass the stretch of a bond to one of its atoms is too low, by up to about half where that atom is much the lighter.", "search": "The learned potential PET-MAD relaxed 112 starts, which were made by docking it at random sites. It then tried 64 changes to the lowest. Another learned potential relaxed 144 more starts. DFT relaxed 4 of the proposed structures.", "known_errors": ["Against 9 binding energies of H, O and small molecules on Ru, Rh and Ir, derived from measurements, the mean absolute error was 0.33 eV (29% of the mean size) in rev-vdW-DF2, 0.49 (43%) in r²SCAN+rVV10, 0.33 (29%) in optB88-vdW and 0.29 (25%) in RPBE. In rev-vdW-DF2, all of them were too strong. RPBE's error is mostly that of NH₃ and two alkanes, which it binds too weakly or not at all. In rev-vdW-DF2, 7 differences between them of over 0.2 eV (0.61 on average) were 25% off, and 100% had the right sign. So rev-vdW-DF2 missed our pass mark (0.2 eV and 25%, with differences under 50% off and 85% right in sign). Trends between faces are barely tested. No measured case had a halogen, a precursor or a large ligand, or was on Mo or a compound.", "In all 26 whole reactions that were checked against tabulated enthalpies (of metal halides, carbonyls and RuO₄), all four methods put the way from the gaseous precursor to the film too far uphill, by a mean 1.6 to 1.9 eV a molecule (47% to 57% of the mean size). Their spread doesn't show this error, and how it's shared among the steps is unknown.", "A random 75 early fragments were searched again, about three times as hard and from another seed. In rev-vdW-DF2 that found a state over 0.1 eV lower (3% of a mean formation energy) in 6 of them, by at most 0.8 eV. The larger ones among them had had about 50 to 65 starts on PET-MAD, where later ones have 112."], "formation_energy_eV": {"reaction": "Hf(solid) + HCl(g) + NH3(g) → HfH(NH)Cl* + H2(g)", "rev-vdW-DF2": -4.16, "r²SCAN+rVV10": -4.69, "optB88-vdW": -4.49, "RPBE": -3.2, "range": "1.49 eV, 36% of their mean size (0.53 eV without RPBE)", "signs": "agree"}, "in_rev-vdW-DF2": {"bonded": "Hf to 4 Hf and 1 N; Cl to 1 Hf; H to 1 Hf; N to 1 Hf", "bonds_to_the_slab_Å": {"Hf1–N(s)": [2.11], "Hf1–Hf(s)": [3.05, 3.13, 3.23, 3.24], "Cl2–Hf(s)": [2.7], "H3–Hf(s)": [2.01], "N4–Hf(s)": [2.18]}, "own_bonds_Å": {"Hf1–Cl2": 2.54, "Hf1–H3": 1.96, "Hf1–N4": 1.96, "N4–H5": 1.02}, "bader_charge_e": -0.74, "bader_charges_e": {"Hf1": 1.7, "Cl2": -0.75, "H3": -0.57, "N4": -1.47, "H5": 0.35}, "work_function_eV": {"clean": 2.87, "with_it": 3.24}, "d_band_centre_of_the_bonded_atoms_when_clean_eV": 1.44, "largest_move_of_a_slab_atom_Å": 0.23, "wavenumbers_cm-1": "77 85 89 143 160 166 265 385 448 582 594 666 1076 1396 3447", "poses_and_their_eV_above_it_on_the_structures_mesh": [["Hf to 4 Hf and 1 N; Cl to 1 Hf; H to 1 Hf; N to 1 Hf", 0.0], ["Hf to 4 Hf and 1 N; H to 1 Hf; N to 1 Hf", 0.21]], "structure_Å": "Hf1 0.00 0.00 2.11; Cl2 2.22 -1.11 2.65; H3 -0.72 -1.81 1.90; N4 -1.75 0.89 2.23; H5 -2.48 1.24 2.85; Hf(s) 1.09 2.00 -0.04; Hf(s) 2.14 -1.13 -0.04; Hf(s) -2.05 0.97 0.07; Hf(s) -0.99 -2.18 -0.06; N(s) 0.02 -0.10 0.01"}, "run_times": ["a search for a fragment's poses with the learned potential PET-MAD (85 atoms): 454 s on 16 vCPUs (Intel Xeon).", "relaxations with a learned potential, and not DFT (85 atoms): 35 s on one shared H100.", "rev-vdW-DF2 relaxation of a slab, 5 runs (80 to 85 atoms): 41 to 792 s each on 16 vCPUs (AMD EPYC, Intel Xeon).", "rev-vdW-DF2 single point on a slab, with a search for lower electronic states, 3 runs (80 to 85 atoms): 50 to 1,483 s each on 16 vCPUs (AMD EPYC, Intel Xeon).", "r²SCAN+rVV10 single point on a slab, with a search for lower electronic states, 2 runs (80 to 85 atoms): 185 to 260 s each on 16 vCPUs (AMD EPYC).", "optB88-vdW single point on a slab, with a search for lower electronic states, 2 runs (80 to 85 atoms): 67 to 68 s each on 16 vCPUs (AMD EPYC).", "RPBE single point on a slab, with a search for lower electronic states, 2 runs (80 to 85 atoms): 60 to 64 s each on 16 vCPUs (AMD EPYC).", "rev-vdW-DF2 force constants of an adsorbate by finite differences in the DFT code (85 atoms): 550 s on 16 vCPUs (AMD EPYC)."]}